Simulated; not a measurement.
{"material": "amorphous Si₆₁La₃₉ oxynitride with 30% N", "family": "silicate glasses and oxynitrides", "design": {"base": "Si", "second": "La", "second_percent": 39, "third": null, "third_percent": 0, "fourth": null, "fourth_percent": 0, "nitrogen": 30}, "nominal_atomic_percent": {"La": 15.18, "N": 18.32, "O": 42.76, "Si": 23.74}, "method": "One cell of this glass, which learned potentials quenched from the melt and DFT then relaxed. One cell's values scatter about the glass's. Springs kept the hot anions from pairing. So fast a quench leaves more disorder than a real glass has, and the composition may really crystallise or unmix. VASP then calculated the cells in r²SCAN+rVV10 at one k-point, without spin. A cell counts as relaxed if no force is over 0.15 eV/Å. A learned potential proposes how the ions follow a strain or a field, and directions in which it slides are pinned. That can leave one cell's modulus a fifth too high. The moduli are Voigt's averages, an upper bound. Neighbours are counted within 1.32 times the cation's usual distance to its three nearest anions, and their means are over the cations. The mean bond length averages each kind of bond's median. The formation energy is from the elements' crystals and molecules, whose runs had their own cutoff and k-meshes, with no correction. The electrons' responses are plain r²SCAN's. The spectrum is of independent electrons on a finer mesh, with the empty bands raised by HSE06's shift. Tauc's line is fitted where α is 30,000 to 200,000 per cm, and no gap is given where it ends well below the cells' lowest transitions. The index is at 633 nm, from ε∞ in a finite field, with that spectrum's dispersion.", "check_against_measurements": {"summary": "Against measurements on dense films and bulk glasses of oxides and oxynitrides, this method's mean error, and its root-mean-square error in a change, were: density 1% low and 5% (45 cases); Young's modulus 18% low and 21% (29 cases); index 1% high and 3% (34 cases); dielectric constant κ 3% low and 37% (76 cases); Tauc gap 13% low and 23% (31 cases, and 1 with no value). Over amorphous materials of all sorts, they were 1% high and 2% for 50 bond lengths, and 1% high and 13% for 53 coordination numbers. No formation energy or thermal conductivity was compared.", "properties": {"density": {"bar": "met", "least_change_taken_as_resolved": "12%"}, "Young's modulus": {"bar": "missed, with an error in a change of 21% (23% among films), against a bar of 11% and 64% for predicting no change", "least_change_taken_as_resolved": "26%"}, "refractive index": {"bar": "missed, with an error in a change of 4.1% among films, against a bar of 3.5% and 19% for predicting no change", "least_change_taken_as_resolved": "7%"}, "dielectric constant κ": {"bar": "missed, with an error in a change of 37% (45% among films), against a bar of 15% and 90% for predicting no change", "least_change_taken_as_resolved": "45%"}, "Tauc gap": {"bar": "missed, with an error in a change of 23%, against a bar of 9% and 39% for predicting no change", "least_change_taken_as_resolved": "26%"}, "mean bond length": {"bar": "missed, with an error in a change of 2.7% among films, against a bar of 2% and 22% for predicting no change", "least_change_taken_as_resolved": "4%"}, "mean coordination number": {"bar": "missed, with an error in a change of 13% (15% among films), against a bar of 10% and 69% for predicting no change", "least_change_taken_as_resolved": "17%"}}}, "atoms_in_the_cell": {"La": 16, "N": 18, "O": 43, "Si": 23}, "density_g_per_cm3": 4.261, "youngs_modulus_gpa": 92.173, "mean_coordination": 5.205, "mean_bond_length_angstrom": 2.144, "formation_energy_ev_per_atom": -2.746, "bulk_modulus_gpa": 80.318, "shear_modulus_gpa": 35.215, "failures": [], "structure_from_the_learned_potential": {"cubic_cell_side_angstrom": 11.428, "positions_angstrom": {"La": [[3.9, 8.476, 2.832], [10.86, 9.522, 1.808], [7.847, 7.89, 3.305], [8.525, 7.833, 7.392], [9.575, 6.366, 11.32], [4.563, 10.193, 11.036], [5.058, 7.182, 8.695], [4.175, 2.71, 1.139], [7.135, 4.736, 5.581], [2.051, 0.653, 3.613], [6.563, 11.266, 3.012], [8.929, 1.637, 6.373], [3.166, 9.98, 6.532], [11.245, 5.299, 6.302], [10.21, 1.121, 9.848], [5.379, 1.952, 8.079]], "N": [[9.677, 8.244, 9.536], [1.176, 1.567, 10.652], [0.799, 7.35, 5.077], [5.997, 9.167, 1.748], [6.94, 9.656, 7.598], [10.535, 0.127, 4.878], [1.619, 0.688, 6.043], [10.903, 7.491, 7.285], [5.95, 8.199, 10.488], [9.647, 8.876, 5.28], [8.449, 8.551, 0.507], [1.565, 7.71, 2.391], [7.785, 11.213, 5.281], [6.165, 9.107, 4.926], [2.667, 8.489, 0.013], [4.71, 5.018, 2.02], [2.766, 6.632, 9.277], [5.469, 6.683, 4.105]], "O": [[1.587, 5.862, 0.2], [8.788, 3.156, 4.555], [3.802, 2.66, 10.264], [6.464, 6.798, 6.595], [0.624, 9.78, 6.337], [8.126, 10.531, 9.911], [8.771, 10.178, 3.099], [3.204, 0.345, 0.812], [3.627, 2.362, 6.071], [3.186, 10.184, 4.098], [9.885, 6.961, 2.317], [4.511, 1.679, 3.588], [10.706, 0.435, 7.565], [11.417, 7.88, 0.277], [9.716, 4.347, 2.303], [9.528, 3.069, 8.451], [3.585, 9.19, 8.957], [8.93, 5.231, 7.139], [6.981, 6.494, 1.18], [8.106, 2.165, 2.195], [2.479, 1.979, 8.249], [6.177, 2.458, 5.668], [1.14, 3.423, 6.374], [5.179, 11.298, 6.37], [6.65, 3.772, 0.629], [4.673, 4.185, 4.621], [6.155, 1.191, 0.921], [1.991, 2.272, 1.81], [0.343, 5.358, 3.5], [8.426, 2.046, 10.985], [0.083, 6.203, 9.5], [10.258, 10.467, 11.178], [5.62, 11.405, 9.362], [2.874, 5.983, 3.888], [1.63, 4.075, 9.617], [8.348, 5.295, 9.705], [0.751, 0.023, 1.647], [1.011, 8.761, 9.18], [7.553, 0.884, 8.1], [4.157, 7.872, 6.377], [6.964, 3.791, 7.928], [7.25, 4.551, 2.977], [9.319, 5.826, 4.55]], "Si": [[4.391, 5.457, 3.621], [11.217, 8.406, 5.88], [9.121, 9.428, 10.628], [1.507, 7.454, 0.731], [1.612, 5.648, 9.988], [5.504, 7.648, 5.51], [10.2, 5.665, 3.202], [0.105, 11.365, 6.244], [8.461, 4.3, 8.456], [6.514, 10.35, 6.09], [9.244, 10.448, 4.704], [4.759, 2.569, 4.911], [7.051, 10.884, 8.742], [2.241, 2.558, 9.775], [2.072, 2.173, 6.674], [7.372, 2.246, 0.688], [6.338, 5.052, 1.651], [2.473, 8.266, 9.75], [1.377, 6.672, 3.686], [8.539, 3.484, 3.026], [6.757, 8.202, 0.501], [1.682, 1.019, 0.737], [11.181, 7.773, 8.913]]}}, "structure_relaxed_by_dft": {"cubic_cell_side_angstrom": 11.406, "positions_angstrom": {"La": [[3.86, 8.471, 2.82], [10.822, 9.511, 1.817], [7.86, 7.863, 3.329], [8.474, 7.827, 7.431], [9.549, 6.361, 11.316], [4.575, 10.174, 11.029], [5.05, 7.16, 8.678], [4.202, 2.683, 1.162], [7.099, 4.746, 5.546], [2.005, 0.694, 3.636], [6.524, 11.228, 3.017], [8.89, 1.647, 6.358], [3.143, 9.964, 6.542], [11.181, 5.274, 6.302], [10.207, 1.111, 9.825], [5.35, 1.96, 8.063]], "N": [[9.656, 8.244, 9.532], [1.211, 1.512, 10.611], [0.784, 7.32, 5.087], [5.969, 9.152, 1.724], [6.908, 9.645, 7.585], [10.516, 0.124, 4.859], [1.606, 0.668, 6.07], [10.85, 7.469, 7.281], [5.977, 8.154, 10.449], [9.599, 8.849, 5.264], [8.445, 8.536, 0.534], [1.53, 7.729, 2.402], [7.763, 11.204, 5.272], [6.16, 9.098, 4.904], [2.667, 8.489, 0.021], [4.722, 5.004, 1.994], [2.762, 6.621, 9.27], [5.503, 6.662, 4.085]], "O": [[1.578, 5.868, 0.218], [8.825, 3.171, 4.552], [3.821, 2.675, 10.26], [6.432, 6.8, 6.582], [0.598, 9.746, 6.332], [8.075, 10.506, 9.914], [8.742, 10.155, 3.091], [3.229, 0.318, 0.825], [3.607, 2.351, 6.017], [3.143, 10.191, 4.079], [9.91, 6.974, 2.326], [4.538, 1.67, 3.556], [10.655, 0.411, 7.56], [11.394, 7.888, 0.267], [9.717, 4.347, 2.275], [9.507, 3.069, 8.397], [3.592, 9.174, 8.939], [8.874, 5.235, 7.114], [7.015, 6.464, 1.183], [8.129, 2.144, 2.189], [2.532, 2.016, 8.229], [6.183, 2.464, 5.647], [1.116, 3.403, 6.362], [5.147, 11.282, 6.342], [6.66, 3.741, 0.62], [4.651, 4.178, 4.594], [6.164, 1.157, 0.918], [2.002, 2.265, 1.787], [0.362, 5.335, 3.503], [8.437, 2.027, 10.952], [0.081, 6.187, 9.487], [10.226, 10.471, 11.165], [5.579, 11.394, 9.335], [2.9, 6.026, 3.85], [1.614, 4.058, 9.632], [8.342, 5.275, 9.694], [0.765, 0.011, 1.661], [1.017, 8.744, 9.146], [7.528, 0.888, 8.09], [4.115, 7.868, 6.313], [6.925, 3.788, 7.915], [7.252, 4.521, 2.973], [9.289, 5.824, 4.529]], "Si": [[4.408, 5.456, 3.586], [11.165, 8.373, 5.872], [9.092, 9.418, 10.626], [1.5, 7.465, 0.74], [1.608, 5.637, 9.984], [5.488, 7.645, 5.478], [10.198, 5.658, 3.194], [0.086, 11.332, 6.237], [8.426, 4.293, 8.43], [6.494, 10.338, 6.074], [9.213, 10.435, 4.697], [4.765, 2.564, 4.885], [7.019, 10.869, 8.73], [2.26, 2.549, 9.771], [2.073, 2.165, 6.665], [7.383, 2.217, 0.685], [6.348, 5.028, 1.638], [2.474, 8.257, 9.739], [1.375, 6.669, 3.693], [8.553, 3.47, 3.016], [6.76, 8.178, 0.504], [1.705, 0.991, 0.73], [11.151, 7.757, 8.904]]}}, "run_times": ["melt and quench on the learned potential PET-MAD-S 1.6 (with VASP's single points, to correct its pressure), 6 runs (98 to 103 atoms): 6,132 to 6,411 s each on 4 vCPUs (AMD EPYC).", "r²SCAN+rVV10 relaxation in VASP, 6 runs (98 to 103 atoms): 339 to 1,360 s each on 16 vCPUs (AMD EPYC, Intel Xeon).", "r²SCAN response to a field in VASP, 4 runs (98 to 103 atoms): 1,135 to 5,298 s each on 16 vCPUs (AMD EPYC, Intel Xeon).", "r²SCAN+rVV10 force constants in VASP, 4 runs (98 to 103 atoms): 741 to 1,573 s each on 16 vCPUs (AMD EPYC, Intel Xeon).", "r²SCAN+rVV10 elastic constants in VASP, 6 runs (98 to 103 atoms): 1,161 to 1,989 s each on 16 vCPUs (AMD EPYC, Intel Xeon).", "HSE06 levels in VASP, 4 runs (98 to 103 atoms): 291 to 412 s each on 16 vCPUs (AMD EPYC).", "r²SCAN optical spectrum in VASP, 4 runs (98 to 103 atoms): 842 to 1,816 s each on 16 vCPUs (AMD EPYC, Intel Xeon).", "r²SCAN response to a field in VASP (again, by damped steps, as the Born charges had missed their sum rule) (100 atoms): 5,578 s on 16 vCPUs (AMD EPYC)."]}